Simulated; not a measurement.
{"formula": "Hg2SeS", "space_group": "P-4m2", "property": "relaxed structure and formation energy", "method": {"name": "r²SCAN+rVV10", "program": "our DFT code", "known_error": "On compounds with a large volume per atom in our tests, it missed measured formation enthalpies by 0.06 eV per atom and volumes by 1.7% on average. Its competing phases and elements may have used one too. Put on one zero, their energies agreed within 0.13 meV per atom in nine of ten, but about one magnetic run in fifty ended in another state."}, "notes": ["A learned potential took the relaxation's first steps, and DFT finished it. No distortion of lower symmetry was looked for, except any that an order of spins or orbitals brings, so the crystal may be unstable against one.", "The values with spin–orbit coupling rest on a further run, with no atom moved. All the others leave it out. In our tests on six compounds, our DFT code and VASP differed by 0.01 eV per atom on average in the coupling's effect on the formation energy.", "The hull is built from a list of measured and predicted phases of these elements, in the same method. Most of those were relaxed by a learned potential and then loosely by DFT, which in a few left the potential's cell as it was.", "The formation energy is relative to solid Hg, trigonal Se and orthorhombic S₈.", "Our list of phases has no other structure of this formula, so none was compared.", "The relaxed crystal is itself among the listed phases, one from the Materials Project."], "caution": "Some of these results are doubtful; see the notes after them.", "values": {"formation_energy_eV_per_atom": -0.21, "energy_above_hull_meV_per_atom": 38, "cohesive_energy_eV_per_atom": 2.03, "band_gap_eV": 0.0, "states_at_fermi_level_per_eV_per_atom": 0.006, "unenhanced_sommerfeld_coefficient_mJ_per_K2_per_mol_of_atoms": 0.013, "density_g_per_cm3": 7.8, "volume_Å3_per_atom": 27.26, "magnetic_order": "none", "formation_energy_with_spin_orbit_eV_per_atom": -0.222, "band_gap_with_spin_orbit_eV": 0.0, "states_at_fermi_level_with_spin_orbit_per_eV_per_atom": 0.0, "dimensions_of_bonding": 3, "is_polar": false, "nearest_neighbours_Å": {"Hg–S": 2.56, "Hg–Se": 2.65}, "neighbours": {"Hg": "2 S at 2.56 Å and 2 Se at 2.65 Å [HgS₂Se₂ tetrahedron]", "Se": "4 Hg at 2.65 Å", "S": "4 Hg at 2.56 Å"}, "lowest_mixture_of_other_formulas": [{"formula": "HgS", "space_group": "P3_221", "share_of_atoms": 0.5, "formation_energy_eV_per_atom": -0.242, "structure_is_from": "the Materials Project"}, {"formula": "HgSe", "space_group": "P3_221", "share_of_atoms": 0.5, "formation_energy_eV_per_atom": -0.254, "structure_is_from": "the Materials Project"}], "energy_above_that_mixture_meV_per_atom": 38}, "structure": {"cell": {"a": 4.255, "c": 6.024}, "sites": [["Hg", "2g", 0, 0.5, 0.2624], ["Se", "1a", 0, 0, 0], ["S", "1c", 0.5, 0.5, 0.5]], "relaxed_in": "r²SCAN+rVV10", "before_relaxation": {"source": "a calculated one from the Materials Project", "space_group": "P-4m2", "cell": {"a": 4.29, "c": 6.059}, "sites": [["Hg", "2g", 0, 0.5, 0.2622], ["Se", "1a", 0, 0, 0], ["S", "1c", 0.5, 0.5, 0.5]]}}, "notes_on_the_results": {"notes": ["The states at the Fermi level are averaged over about 0.1 eV. The mesh of k-points doesn't resolve so few, so they and the Sommerfeld coefficient are only rough.", "Through its 2 Se and 2 S, Hg shares corners with 12 Hg (Hg–S/Se–Hg 107 to 112°).", "The HgSe in the mixture lies 24 meV per atom below its usual form, which is in space group F-43m (COD 9000047).", "No lower state came from starting with parallel spins.", "Any gap is under 0.05 eV, as the valence and conduction bands touch or nearly do. They are at most 0.01 eV apart.", "With spin–orbit coupling any gap is at most 0.03 eV.", "Its bands, in r²SCAN+rVV10, touch or overlap only slightly, and that functional can close a real gap."]}, "run_times": {"relaxation_and_ground_state": ["Our DFT code, r²SCAN+rVV10 single point, 4 runs (4 atoms): from 7 s to 17 s (both of those: 256 k-points, spin-polarised, light settings) on 4 vCPUs, summing to 50 s.", "Our DFT code, r²SCAN+rVV10 relaxation (4 atoms, 360 k-points, 5 steps): 22 s on 4 vCPUs (Intel Xeon Platinum 8488C).", "Our DFT code, r²SCAN+rVV10 relaxation (4 atoms, 1,936 k-points, 3 steps): 8 s on 16 vCPUs (AMD EPYC).", "Our DFT code, r²SCAN+rVV10 single point with band energies (4 atoms, 392 k-points, bands at 207 k-points): 7 s on 16 vCPUs (AMD EPYC).", "Our DFT code, r²SCAN+rVV10 single point with band energies, 2 runs (4 atoms, 392 k-points): 9 s (bands at 3 k-points) and 22 s (bands at 603 k-points) on 4 vCPUs.", "Our DFT code, r²SCAN+rVV10 single point with density of states (4 atoms, 1,372 k-points): 36 s on 4 vCPUs (Intel Xeon Platinum 8488C).", "Our DFT code, r²SCAN+rVV10+SOC single point with density of states (4 atoms, 1,372 k-points): 1.9 min on 4 vCPUs (Intel Xeon 6975P-C).", "Our DFT code, r²SCAN+rVV10+SOC single point with band energies (4 atoms, 1,372 k-points, bands at 9 k-points): 33 s on 4 vCPUs (AMD EPYC 9R45).", "Together these used 23 vCPU-minutes."]}}